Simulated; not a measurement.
{"formula": "NdPO4", "space_group": "P6_222", "property": "refractive index and optical absorption", "method": {"name": "r²SCAN by independent particles, moved to HSE06's gap, without excitons, local fields, phonons or spin–orbit coupling", "program": "our DFT code", "known_error": "We have no test with 4f electrons held in the core, and in our tests on 54 other crystals with direct gaps over 1.2 eV, it missed the refractive index measured below the gap by 3% on average."}, "notes": ["The 4f electrons of Nd are held in the core, so every transition from or to them is missing, and the real crystal can absorb light below these onsets.", "The onsets share the error of HSE06's gap. In our tests on 19 crystals other than halides to which it gave over 6 eV, HSE06 missed the measured gap, mostly an edge of absorption, by 0.65 eV on average, and was usually too narrow.", "The remaining notes are on the crystal's structure and ground state.", "A real form can lie above another if it is made at high pressure or temperature. DFT can also misrank two forms, as r²SCAN puts rutile above anatase, and hcp Co above bcc.", "Nd is calculated as trivalent, with its 4f electrons held in the core, so their moment and levels are left out. Its PAW file is pslibrary's, regenerated with an added f projector that was set by agreement with VASP.", "The gap in r²SCAN is usually too narrow, but the 4f levels that are left out, above all Pr's and Tb's, can really lie inside a wide gap, and make the real one narrower still."], "structure": {"cell": {"a": 7.13, "c": 6.357}, "sites": [["Nd", "3c", 0.5, 0, 0], ["P", "3d", 0.5, 0, 0.5], ["O", "12k", 0.137, 0.4464, 0.3152]], "relaxed_in": "r²SCAN", "starting_structure": "a calculated one from the Materials Project"}, "values": {"refractive_index_at_long_wavelengths": 1.65, "electronic_permittivity": 2.72, "refractive_index_at_589_nm": 1.66, "refractive_index_at_589_nm_by_polarisation": {"across c": 1.64, "along c": 1.71}, "birefringence_at_long_wavelengths": 0.06, "birefringence_at_589_nm": 0.063, "abbe_number": 62, "onset_of_direct_absorption_at_1_per_μm_eV": 7.37, "onset_above_band_gap_eV": 0.35, "onset_of_direct_absorption_at_10_per_μm_eV": 7.64, "direct_absorption_at_589_nm_per_μm": 0, "efficiency_of_an_ideal_solar_cell_0.5_μm_thick_by_direct_absorption_percent": 0.0}, "measured": ["Measured on NdPO4 (monazite, P21/c): refractive index 1.86 (at 589 nm, greatest principal value, natural mineral).", "Measured on NdPO4 (monazite, P21/c): refractive index 1.795 (at 589 nm, middle principal value, natural mineral).", "Measured on NdPO4 (monazite, P21/c): refractive index 1.793 (at 589 nm, least principal value, natural mineral)."], "ground_state": {"method": "r²SCAN", "program": "our DFT code", "energy_above_hull_meV_per_atom": 35, "magnetic_order_without_4f_moments": "none"}, "notes_on_the_results": {"notes": ["Every transition is moved up by 1.05 eV, which makes the least direct gap 7.02 eV, as in HSE06. That is also its band gap.", "The transition across r²SCAN's least direct gap, at Γ, is weak: its Kane energy 2|p|²/m is 0.06 eV, as a mean over polarisations (0.00 across c and 0.17 along c). The first transition at that point whose mean Kane energy is 1 eV or more lies 1.17 eV higher.", "Direct absorption that is under 1 per μm, but can still matter in a thick piece, begins at the least direct gap of 7.02 eV.", "Some polarisation reaches 1 per μm at 7.25 eV, and at 7.49 eV all of them do, a spread of 0.24 eV. By axis, it is first reached at 7.49 eV across c and 7.25 eV along c.", "Up to 14 eV, the mean ε₂, smoothed by 0.1 eV, has peaks of 1.4 at 8.0 eV, 3.5 at 10.9 eV and 2.8 at 11.7 eV.", "The remaining notes are on the crystal's structure and ground state.", "The crystal lies 35 meV per atom above another structure of this formula, a measured one (COD 9001650) in space group P2_1/c."]}, "run_times": {"this_property": ["Our DFT code, HSE06 single point with band energies (18 atoms, 3×3×3 k-mesh, bands at 5 k-points): 90 s on 16 vCPUs (AMD EPYC).", "Our DFT code, r²SCAN single point with independent-particle optics (18 atoms, 80 k-points, 138 bands, k·p interpolation between the k-points): 61 s on 4 vCPUs (AMD EPYC).", "Our DFT code, r²SCAN single point with independent-particle optics (18 atoms, 80 k-points, 1 k-point for the optics, 55 empty bands): 22 s on 4 vCPUs (AMD EPYC).", "Together these used 30 vCPU-minutes."]}}